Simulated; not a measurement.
{"series": "Permittivity and gap: a (hkl) superlattice of perovskite BaTiO₃ and BaSnO₃, with 2 and 2 planes of cations in turn, stress-free", "what_changes": "the layers' plane", "about": "These values are gathered from the members' own records, and the series may have further members that aren't given here. A pair of members is compared in the methods that have both. The methods disagree on it if two put it in opposite orders, each by more than any stated margin, and it's otherwise too close to tell if one is within that margin. Signs are counted likewise. A percentage is null where the mean size is within the margin. Agreement between methods doesn't show that they're right.", "quantities": [{"quantity": "1000 over the static permittivity normal to the layers", "methods_and_checks": ["DFT in VASP at 0 K, in small ordered cells, from structures that the learned potential PET-MAD proposed. Each functional has its own relaxations. A ferroelectric cell's permittivity is that of one frozen domain. So a dopant or strain that makes it more polar can lower it here, and yet raise it at room temperature, by bringing the Curie point nearer. No such permittivity has a check against measurements. Of the checks against measurements that bear on such cells, r²SCAN+rVV10 passed 2 and missed 2, as the members' records say. None was of a superlattice."], "members": [{"note": "By formal charges, its ions' shifts give a polarisation in µC/cm² of 14.4 in r²SCAN+rVV10, 15 in PBEsol and 13.3 in the LDA. Its own record lists a doubt.", "r²SCAN+rVV10": 35.3, "PBEsol": 30.9, "LDA": 32.8}, {"note": "By formal charges, its ions' shifts give a polarisation in µC/cm² of 12.2 in r²SCAN+rVV10, 12.6 in PBEsol and 11.1 in the LDA. Its own record lists a doubt.", "r²SCAN+rVV10": 31.4, "PBEsol": 27.6, "LDA": 30.5}, {"note": "Its own record lists a doubt.", "r²SCAN+rVV10": 25.6, "PBEsol": 22.4, "LDA": 26.9}]}, {"quantity": "1000 over the mean static permittivity", "methods_and_checks": ["DFT in VASP at 0 K, in small ordered cells, from structures that the learned potential PET-MAD proposed. Each functional has its own relaxations. A ferroelectric cell's permittivity is that of one frozen domain. So a dopant or strain that makes it more polar can lower it here, and yet raise it at room temperature, by bringing the Curie point nearer. No such permittivity has a check against measurements. Of the checks against measurements that bear on such cells, r²SCAN+rVV10 passed 2 and missed 2, as the members' records say. None was of a superlattice."], "members": [{"note": "By formal charges, its ions' shifts give a polarisation in µC/cm² of 14.4 in r²SCAN+rVV10, 15 in PBEsol and 13.3 in the LDA. Its own record lists a doubt.", "r²SCAN+rVV10": 41.3, "PBEsol": 36.7, "LDA": 35.9}, {"note": "By formal charges, its ions' shifts give a polarisation in µC/cm² of 12.2 in r²SCAN+rVV10, 12.6 in PBEsol and 11.1 in the LDA. Its own record lists a doubt.", "r²SCAN+rVV10": 25.8, "PBEsol": 23.6, "LDA": 27.4}, {"note": "Its own record lists a doubt.", "r²SCAN+rVV10": 0.3, "PBEsol": 1.8, "LDA": 12.4}]}, {"quantity": "the permittivity between fields of ±1 MV/cm normal to the layers", "methods_and_checks": ["DFT in VASP at 0 K, in small ordered cells, from structures that the learned potential PET-MAD proposed. Each functional has its own relaxations. Of the checks against measurements that bear on such cells, r²SCAN+rVV10 passed none and missed 1, as the members' records say. None was of a superlattice."], "members": [{"note": "Its own record lists a doubt.", "r²SCAN+rVV10": 28.3, "PBEsol": 32.3, "LDA": 30.4}, {"note": "Its own record lists a doubt.", "r²SCAN+rVV10": 31.9, "PBEsol": 36.2, "LDA": 32.7}, {"note": "Its own record lists a doubt.", "r²SCAN+rVV10": 39.1, "PBEsol": 44.5, "LDA": 37.2}]}, {"quantity": "the gap, in eV", "methods_and_checks": ["DFT in VASP at 0 K, in small ordered cells, from structures that the learned potential PET-MAD proposed. Each functional has its own relaxations, but for the hybrids and any G₀W₀, which are on the r²SCAN+rVV10 structures. Of the checks against measurements that bear on such cells, HSE06 passed 1 and missed none, as the members' records say. None was of a superlattice."], "members": [{"note": "Its own record lists a doubt.", "r²SCAN+rVV10": 2.42, "PBEsol": 1.78, "LDA": 2.05, "HSE06": 3.41, "dielectric-dependent hybrid": 3.6}, {"note": "Its own record lists a doubt.", "r²SCAN+rVV10": 2.77, "PBEsol": 2.25, "LDA": 2.41, "HSE06": 3.91, "dielectric-dependent hybrid": 4.08}, {"note": "Its own record lists a doubt.", "r²SCAN+rVV10": 2.88, "PBEsol": 2.48, "LDA": 2.55, "HSE06": 4.05, "dielectric-dependent hybrid": 4.15}]}]}